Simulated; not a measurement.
{"material": "amorphous Al₁O₁.₀₉N₀.₂₇ on monolayer MoSe₂", "family": "amorphous insulators on monolayer channels", "design": {"channel": "MoSe2", "host": "Al", "guest": null, "share": 0.3, "nitrogen": 0.2}, "what": "one periodic stack of amorphous Al₁O₁.₀₉N₀.₂₇ and monolayer MoSe₂, with two interfaces", "formula": "Al64Mo12H8N18O73Se24", "method": "A stack is periodic, with one perfect trigonal prismatic sheet of 12 formula units between the two faces of a film of the insulator. The film was melted and quenched alone by the learned potential PET-MAD, with every mass set to 25 u, and four hydrogens on each face, which extra anions balance (two H₂O in an oxide). Restraints kept it within 21 Å, the anions apart, and each hydrogen on an anion near its face. That potential, with D3's dispersion, laid the sheet on the film and set the stack's height. Then r²SCAN+rVV10 relaxed its atoms for up to about eight steps at Γ, and r²SCAN at one other k-point lined up the sheet and the film's middle by the potentials at their atoms. The insulator's edges are medians over 6 cells of the glass alone, which PET-MAD quenched and r²SCAN relaxed. They are from PBE0 with 1/ε∞ of exact exchange, in one snapshot of PET-MAD's zero-point and 300 K vibrations. The sheet is cut from the 2H crystal, as r²SCAN+rVV10 relaxes that. Its edges are the free sheet's in HSE06, each moved as spin–orbit coupling moves r²SCAN's. The code is our DFT code, but for the crystal, the spin–orbit shifts and the glass's ε∞, which are VASP's.", "check_against_measurements": {"summary": "This method failed its check, against 20 barriers for holes by photoemission on MoS₂ and WS₂ of one or more layers. A change of insulator was 1.31 eV off (root mean square), where 0.5 was allowed and predicting no change gives 1.28. The values were 1.0 eV off, and the worst, one each of TiO₂ and ZnO, 2.5 eV. Three changes of channel on silica were 0.95 eV off, against 0.57. Six conduction edges by internal photoemission were from 0.4 eV too low to 1.4 eV too high. These figures are from before hydrogen was tethered to the anions in the melt. The channel's gap, which the barrier for electrons subtracts, is unchecked, as are the density, the permittivity and the bonds.", "properties": {}}, "caveats": ["The barriers rest on the dipoles of the film's faces, which the potential and the assumed amount of hydrogen set, and the standard errors leave that out. The potential feels no long-range field, and nothing keeps a film unpolarised. So a stack's barriers are for the film's middle, between faces whose own can differ by 2 eV. An insulator that is grown on a sheet may meet it quite differently, and its screening of the sheet's gap isn't included.", "A stack has a gap if r²SCAN gives it over 0.3 eV at its one k-point. The others are averaged in, and the mean is unsound if they are the majority.", "By our own rule, a cell is partly crystallised if its cations' strongest Bragg peak is over half a perfect crystal's. Glassy ones have 0.15 to 0.4 of it, and some lie between.", "The hybrid's gaps of these glasses can miss those of real films by about 2 eV either way. Silica's is 9.9 eV against a measured 8.9 (Afanas'ev and Stesmans, 2000).", "The quick quench leaves defects in some films, such as molecules of water, or silicon with under four anions."], "this_stack": {"electron_barrier_ev": 1.321, "hole_barrier_ev": 2.798, "r2scan_gap_at_one_k_point_ev": 1.274}, "mean_of_all_stacks": {"electron_barrier_ev": 1.504, "hole_barrier_ev": 2.623, "percent_with_a_gap": 100.0}, "partly_crystallised": false, "strongest_bragg_peak_of_the_cations": 0.214, "closest_pair_across_without_hydrogen": {"atoms": "Se–O", "angstrom": 2.92}, "hydrogens_on_no_anion": 0, "oxygens_with_two_or_more_hydrogens": 0, "quench_ps": 14.1, "structure_from_learned_potential": {"lattice_angstrom": [[11.46, 0.0, 0.0], [-5.73, 9.924, 0.0], [0.0, 0.0, 25.344]], "sites_fractional": [["Mo", 0.1714, 0.6896, 0.0606], ["Se", 0.8365, 0.3548, 0.9964], ["Se", 0.8358, 0.3571, 0.1278], ["Mo", 0.3368, 0.024, 0.0617], ["Se", 0.0025, 0.6893, 0.9958], ["Se", 0.0021, 0.6884, 0.1235], ["Mo", 0.1717, 0.1905, 0.0628], ["Se", 0.8363, 0.8567, 0.9966], ["Se", 0.8375, 0.8562, 0.1273], ["Mo", 0.3366, 0.5231, 0.0616], ["Se", 0.0054, 0.1921, 0.9987], ["Se", 0.0038, 0.1904, 0.128], ["Mo", 0.5039, 0.8574, 0.0614], ["Se", 0.1692, 0.5215, 0.9962], ["Se", 0.1713, 0.5254, 0.1272], ["Mo", 0.5039, 0.3576, 0.0622], ["Se", 0.1709, 0.0249, 0.9961], ["Se", 0.1698, 0.0223, 0.1275], ["Mo", 0.6707, 0.6893, 0.0618], ["Se", 0.3369, 0.3558, 0.9967], ["Se", 0.3376, 0.3587, 0.1275], ["Mo", 0.8372, 0.0231, 0.0624], ["Se", 0.5042, 0.69, 0.9964], ["Se", 0.5035, 0.691, 0.1261], ["Mo", 0.6705, 0.1903, 0.0625], ["Se", 0.3375, 0.8579, 0.9958], ["Se", 0.3364, 0.8564, 0.1265], ["Mo", 0.8339, 0.52, 0.061], ["Se", 0.5045, 0.191, 0.9973], ["Se", 0.5026, 0.1908, 0.1271], ["Mo", 0.0037, 0.8582, 0.061], ["Se", 0.6694, 0.5227, 0.9959], ["Se", 0.6704, 0.5234, 0.1273], ["Mo", 0.003, 0.3577, 0.0629], ["Se", 0.672, 0.0243, 0.9966], ["Se", 0.6699, 0.0225, 0.1274], ["Al", 0.6173, 0.2329, 0.604], ["O", 0.3436, 0.0831, 0.3998], ["O", 0.5172, 0.2897, 0.5673], ["O", 0.5799, 0.5964, 0.4785], ["O", 0.0365, 0.1716, 0.2918], ["Al", 0.9803, 0.2955, 0.3008], ["Al", 0.9129, 0.3249, 0.6199], ["O", 0.4437, 0.907, 0.3476], ["Al", 0.6462, 0.7784, 0.4863], ["O", 0.9485, 0.1937, 0.6407], ["O", 0.5392, 0.0648, 0.5793], ["Al", 0.0468, 0.8345, 0.8013], ["Al", 0.0302, 0.3315, 0.7917], ["Al", 0.3892, 0.5084, 0.6469], ["Al", 0.109, 0.5774, 0.5786], ["O", 0.6095, 0.5186, 0.3116], ["Al", 0.6, 0.9533, 0.5775], ["O", 0.8529, 0.2849, 0.7862], ["N", 0.0552, 0.8287, 0.7214], ["Al", 0.173, 0.342, 0.5667], ["Al", 0.4542, 0.0146, 0.4099], ["N", 0.3254, 0.6232, 0.6192], ["O", 0.1883, 0.7667, 0.6021], ["O", 0.0715, 0.7114, 0.3281], ["Al", 0.7403, 0.0049, 0.4099], ["Al", 0.2177, 0.8323, 0.7306], ["Al", 0.6294, 0.4749, 0.5792], ["Al", 0.051, 0.5059, 0.7147], ["Al", 0.766, 0.7076, 0.8169], ["Al", 0.4454, 0.4413, 0.2781], ["O", 0.4168, 0.1753, 0.6667], ["Al", 0.6985, 0.5424, 0.45], ["O", 0.8712, 0.0102, 0.3771], ["O", 0.5106, 0.7089, 0.3332], ["Al", 0.245, 0.4577, 0.3746], ["O", 0.2318, 0.6491, 0.5166], ["N", 0.6509, 0.1004, 0.3938], ["O", 0.9671, 0.5702, 0.5441], ["O", 0.0677, 0.9647, 0.3231], ["O", 0.5061, 0.6014, 0.2466], ["N", 0.0724, 0.2054, 0.8088], ["N", 0.852, 0.8835, 0.7969], ["O", 0.6126, 0.9313, 0.6455], ["O", 0.0828, 0.3697, 0.7207], ["O", 0.7864, 0.4142, 0.8633], ["Al", 0.9221, 0.9903, 0.3161], ["Al", 0.9689, 0.8681, 0.4694], ["Al", 0.5434, 0.9374, 0.7077], ["N", 0.7415, 0.6, 0.6988], ["N", 0.2214, 0.8324, 0.8031], ["N", 0.3596, 0.2626, 0.2654], ["Al", 0.37, 0.6487, 0.5498], ["Al", 0.4763, 0.1826, 0.7309], ["Al", 0.2214, 0.6703, 0.8087], ["Al", 0.7424, 0.4284, 0.6904], ["O", 0.5729, 0.0951, 0.7377], ["O", 0.7938, 0.0969, 0.4736], ["O", 0.5132, 0.0764, 0.2461], ["Al", 0.1941, 0.1342, 0.5044], ["Al", 0.4126, 0.9096, 0.2797], ["O", 0.3656, 0.6673, 0.806], ["O", 0.607, 0.8358, 0.4269], ["O", 0.8494, 0.6914, 0.4721], ["O", 0.5822, 0.26, 0.3193], ["Al", 0.4274, 0.6879, 0.2706], ["O", 0.074, 0.1729, 0.5351], ["O", 0.0826, 0.7541, 0.2372], ["O", 0.791, 0.8375, 0.2896], ["Al", 0.8365, 0.4142, 0.5235], ["O", 0.5996, 0.3563, 0.7363], ["Al", 0.1579, 0.0224, 0.3908], ["O", 0.5497, 0.5581, 0.6154], ["O", 0.2917, 0.7194, 0.2717], ["Al", 0.7545, 0.1893, 0.735], ["Al", 0.4854, 0.655, 0.7721], ["O", 0.1882, 0.6695, 0.7104], ["O", 0.2899, 0.4262, 0.3106], ["O", 0.3669, 0.8476, 0.4389], ["N", 0.069, 0.5124, 0.8012], ["O", 0.8073, 0.1851, 0.2945], ["Al", 0.8035, 0.0198, 0.6468], ["O", 0.716, 0.4688, 0.5135], ["O", 0.5699, 0.39, 0.4109], ["N", 0.1339, 0.1263, 0.7067], ["O", 0.8135, 0.3842, 0.3591], ["Al", 0.177, 0.142, 0.7789], ["O", 0.8447, 0.3502, 0.4613], ["O", 0.2947, 0.6215, 0.3996], ["O", 0.3519, 0.4271, 0.414], ["N", 0.8982, 0.6609, 0.8081], ["O", 0.273, 0.0465, 0.5356], ["Al", 0.4088, 0.4485, 0.4789], ["Al", 0.8883, 0.0625, 0.5202], ["O", 0.031, 0.8399, 0.5334], ["Al", 0.9, 0.6666, 0.7333], ["N", 0.3606, 0.2684, 0.4833], ["O", 0.6959, 0.4094, 0.6252], ["Al", 0.6438, 0.6896, 0.3009], ["Al", 0.1116, 0.6296, 0.2746], ["O", 0.0577, 0.3763, 0.3696], ["Al", 0.948, 0.4226, 0.4034], ["N", 0.8354, 0.881, 0.6697], ["Al", 0.7657, 0.8985, 0.7406], ["Al", 0.6746, 0.4306, 0.3522], ["O", 0.5359, 0.1343, 0.4748], ["N", 0.036, 0.4525, 0.2637], ["O", 0.7802, 0.0549, 0.7185], ["Al", 0.978, 0.6824, 0.3882], ["O", 0.8949, 0.5049, 0.7303], ["N", 0.1221, 0.0008, 0.8305], ["Al", 0.2125, 0.2375, 0.3034], ["N", 0.5957, 0.6, 0.7998], ["Al", 0.4531, 0.7792, 0.3863], ["O", 0.581, 0.8199, 0.7407], ["Al", 0.0261, 0.9476, 0.6824], ["Al", 0.4392, 0.1758, 0.5167], ["O", 0.0568, 0.845, 0.4129], ["O", 0.372, 0.8882, 0.6909], ["Al", 0.0997, 0.2559, 0.6799], ["Al", 0.4342, 0.1615, 0.2787], ["N", 0.2484, 0.325, 0.6301], ["O", 0.0873, 0.042, 0.4535], ["O", 0.1438, 0.9962, 0.6263], ["O", 0.3442, 0.1393, 0.7767], ["O", 0.7791, 0.6581, 0.5841], ["Al", 0.7064, 0.2123, 0.3366], ["Al", 0.8936, 0.6727, 0.5372], ["N", 0.4217, 0.0667, 0.8786], ["Al", 0.3823, 0.2703, 0.4098], ["O", 0.7841, 0.2846, 0.5694], ["Al", 0.7028, 0.1822, 0.458], ["Al", 0.1264, 0.868, 0.2923], ["Al", 0.2637, 0.1666, 0.6524], ["Al", 0.9739, 0.0341, 0.8387], ["O", 0.8877, 0.0158, 0.897], ["Al", 0.2856, 0.7386, 0.6514], ["O", 0.3232, 0.4774, 0.5298], ["Al", 0.1707, 0.9046, 0.5766], ["O", 0.0491, 0.5953, 0.4242], ["O", 0.0554, 0.3969, 0.5656], ["O", 0.4456, 0.5306, 0.7145], ["O", 0.7982, 0.587, 0.3859], ["O", 0.3, 0.9796, 0.2858], ["Al", 0.2906, 0.0114, 0.8305], ["Al", 0.7303, 0.697, 0.6446], ["Al", 0.8976, 0.4875, 0.8112], ["O", 0.7803, 0.0196, 0.5746], ["O", 0.8287, 0.8948, 0.4933], ["O", 0.5247, 0.8576, 0.2461], ["O", 0.7692, 0.2757, 0.674], ["Al", 0.5859, 0.5086, 0.7407], ["O", 0.2279, 0.1974, 0.3694], ["O", 0.5382, 0.7943, 0.5366], ["O", 0.0149, 0.4957, 0.6431], ["Al", 0.2256, 0.6853, 0.4489], ["H", 0.0922, 0.7707, 0.1994], ["H", 0.986, 0.4267, 0.2284], ["H", 0.6057, 0.1149, 0.2348], ["H", 0.6216, 0.9083, 0.2495], ["H", 0.459, 0.0084, 0.8912], ["H", 0.9128, 0.0978, 0.9156], ["H", 0.4944, 0.1644, 0.8806], ["H", 0.7597, 0.3211, 0.8683]]}, "structure_after_r2scan": {"lattice_angstrom": [[11.46, 0.0, 0.0], [-5.73, 9.924, 0.0], [0.0, 0.0, 25.344]], "sites_fractional": [["Mo", 0.1092, 0.7165, 0.0603], ["Se", 0.7756, 0.382, 0.9946], ["Se", 0.7746, 0.3821, 0.1264], ["Mo", 0.2759, 0.0492, 0.0606], ["Se", 0.9418, 0.716, 0.9944], ["Se", 0.9403, 0.7158, 0.1249], ["Mo", 0.1099, 0.2158, 0.0611], ["Se", 0.7739, 0.8803, 0.9948], ["Se", 0.7758, 0.8823, 0.1265], ["Mo", 0.2749, 0.5481, 0.0607], ["Se", 0.943, 0.2175, 0.9961], ["Se", 0.9421, 0.2154, 0.1263], ["Mo", 0.4421, 0.8816, 0.0603], ["Se", 0.1085, 0.5491, 0.9949], ["Se", 0.1089, 0.5502, 0.126], ["Mo", 0.4421, 0.3824, 0.061], ["Se", 0.1097, 0.0496, 0.9948], ["Se", 0.1088, 0.0483, 0.1264], ["Mo", 0.6089, 0.715, 0.0612], ["Se", 0.2755, 0.3819, 0.9951], ["Se", 0.2758, 0.3825, 0.1268], ["Mo", 0.776, 0.0478, 0.0603], ["Se", 0.4423, 0.7145, 0.995], ["Se", 0.441, 0.7145, 0.1261], ["Mo", 0.6093, 0.2158, 0.0602], ["Se", 0.2756, 0.8826, 0.9945], ["Se", 0.2772, 0.8835, 0.1258], ["Mo", 0.7747, 0.5477, 0.0601], ["Se", 0.442, 0.2163, 0.9949], ["Se", 0.443, 0.2156, 0.1261], ["Mo", 0.9418, 0.8833, 0.0601], ["Se", 0.6083, 0.5487, 0.9949], ["Se", 0.6097, 0.548, 0.1263], ["Mo", 0.9416, 0.3832, 0.061], ["Se", 0.6095, 0.0484, 0.9947], ["Se", 0.6102, 0.0488, 0.1252], ["Al", 0.6272, 0.2262, 0.6046], ["O", 0.3545, 0.0761, 0.3996], ["O", 0.5304, 0.2847, 0.5671], ["O", 0.5919, 0.5906, 0.478], ["O", 0.0464, 0.1645, 0.2919], ["Al", 0.9905, 0.2886, 0.3005], ["Al", 0.9264, 0.3193, 0.621], ["O", 0.4542, 0.902, 0.3471], ["Al", 0.658, 0.7721, 0.4862], ["O", 0.9626, 0.1879, 0.6418], ["O", 0.5528, 0.0591, 0.5795], ["Al", 0.0689, 0.8277, 0.8032], ["Al", 0.047, 0.326, 0.7927], ["Al", 0.4044, 0.5024, 0.6475], ["Al", 0.1208, 0.571, 0.5789], ["O", 0.6188, 0.5127, 0.311], ["Al", 0.6144, 0.9479, 0.5779], ["O", 0.8697, 0.2777, 0.787], ["N", 0.0723, 0.8236, 0.7231], ["Al", 0.1862, 0.3353, 0.5675], ["Al", 0.4658, 0.0088, 0.4098], ["N", 0.3405, 0.6168, 0.6199], ["O", 0.2018, 0.7596, 0.6026], ["O", 0.0794, 0.7025, 0.3267], ["Al", 0.751, 0.9977, 0.4097], ["Al", 0.2348, 0.827, 0.7315], ["Al", 0.6433, 0.469, 0.5802], ["Al", 0.0652, 0.4998, 0.716], ["Al", 0.7834, 0.7051, 0.8184], ["Al", 0.4543, 0.4366, 0.2775], ["O", 0.433, 0.1689, 0.6665], ["Al", 0.7103, 0.5365, 0.4501], ["O", 0.8825, 0.0028, 0.3775], ["O", 0.5213, 0.7052, 0.3323], ["Al", 0.2558, 0.4521, 0.3747], ["O", 0.2445, 0.6424, 0.517], ["N", 0.662, 0.0932, 0.3942], ["O", 0.98, 0.5628, 0.5439], ["O", 0.077, 0.9567, 0.3227], ["O", 0.5155, 0.5972, 0.246], ["N", 0.0928, 0.2022, 0.8101], ["N", 0.8621, 0.882, 0.8007], ["O", 0.6277, 0.9265, 0.6458], ["O", 0.0986, 0.3647, 0.7212], ["O", 0.7937, 0.4055, 0.8604], ["Al", 0.9326, 0.984, 0.316], ["Al", 0.9815, 0.8612, 0.4693], ["Al", 0.5591, 0.9317, 0.7082], ["N", 0.7581, 0.5947, 0.6998], ["N", 0.241, 0.8273, 0.804], ["N", 0.369, 0.2579, 0.2648], ["Al", 0.3832, 0.6425, 0.5503], ["Al", 0.4926, 0.1772, 0.731], ["Al", 0.2381, 0.6631, 0.8089], ["Al", 0.7587, 0.4232, 0.6912], ["O", 0.5882, 0.0894, 0.7381], ["O", 0.8043, 0.0884, 0.4739], ["O", 0.5195, 0.073, 0.2451], ["Al", 0.2062, 0.1272, 0.5044], ["Al", 0.4227, 0.9065, 0.2794], ["O", 0.3805, 0.6567, 0.808], ["O", 0.6176, 0.8287, 0.4268], ["O", 0.8628, 0.6845, 0.472], ["O", 0.5919, 0.2537, 0.3198], ["Al", 0.4403, 0.6872, 0.2691], ["O", 0.0862, 0.1665, 0.5352], ["O", 0.091, 0.7465, 0.2353], ["O", 0.8011, 0.8321, 0.2891], ["Al", 0.8483, 0.4066, 0.5239], ["O", 0.6149, 0.3506, 0.7368], ["Al", 0.1696, 0.0153, 0.3904], ["O", 0.5651, 0.553, 0.6159], ["O", 0.3031, 0.7166, 0.27], ["Al", 0.7703, 0.1835, 0.7361], ["Al", 0.5016, 0.6486, 0.7732], ["O", 0.2037, 0.6633, 0.7117], ["O", 0.3, 0.42, 0.311], ["O", 0.3784, 0.8417, 0.4387], ["N", 0.0844, 0.5062, 0.8024], ["O", 0.8175, 0.1788, 0.2951], ["Al", 0.8184, 0.0134, 0.6474], ["O", 0.7295, 0.4637, 0.5139], ["O", 0.5807, 0.385, 0.4107], ["N", 0.1501, 0.1204, 0.7075], ["O", 0.8238, 0.3779, 0.3597], ["Al", 0.1944, 0.1366, 0.7797], ["O", 0.8568, 0.3418, 0.4619], ["O", 0.3067, 0.616, 0.3999], ["O", 0.3599, 0.4191, 0.4145], ["N", 0.916, 0.6586, 0.8096], ["O", 0.2862, 0.04, 0.5359], ["Al", 0.4199, 0.4414, 0.479], ["Al", 0.9007, 0.0554, 0.5201], ["O", 0.0448, 0.8327, 0.5332], ["Al", 0.9159, 0.6625, 0.7349], ["N", 0.372, 0.2614, 0.4831], ["O", 0.7064, 0.4012, 0.6266], ["Al", 0.6538, 0.6838, 0.3002], ["Al", 0.1221, 0.623, 0.2727], ["O", 0.0682, 0.3695, 0.3699], ["Al", 0.9586, 0.4154, 0.4038], ["N", 0.851, 0.8752, 0.6712], ["Al", 0.7797, 0.8933, 0.7423], ["Al", 0.6848, 0.4252, 0.352], ["O", 0.5468, 0.1285, 0.4745], ["N", 0.0486, 0.4455, 0.2631], ["O", 0.7928, 0.0478, 0.719], ["Al", 0.9891, 0.6753, 0.3877], ["O", 0.9102, 0.5004, 0.7321], ["N", 0.1397, 0.9949, 0.8311], ["Al", 0.2228, 0.2319, 0.3032], ["N", 0.6137, 0.5955, 0.8009], ["Al", 0.464, 0.7742, 0.386], ["O", 0.5946, 0.8132, 0.7414], ["Al", 0.0419, 0.9415, 0.6837], ["Al", 0.4513, 0.1707, 0.5166], ["O", 0.0684, 0.8379, 0.4122], ["O", 0.3873, 0.8815, 0.6914], ["Al", 0.1147, 0.2496, 0.6809], ["Al", 0.4422, 0.1565, 0.2792], ["N", 0.2633, 0.3182, 0.6307], ["O", 0.1001, 0.0349, 0.4536], ["O", 0.158, 0.9889, 0.627], ["O", 0.3596, 0.1318, 0.7763], ["O", 0.7956, 0.6511, 0.5855], ["Al", 0.7165, 0.2059, 0.3371], ["Al", 0.9066, 0.6654, 0.537], ["N", 0.443, 0.0608, 0.8781], ["Al", 0.3928, 0.2635, 0.4097], ["O", 0.7969, 0.2791, 0.5707], ["Al", 0.7134, 0.1738, 0.4586], ["Al", 0.1343, 0.8595, 0.2914], ["Al", 0.2788, 0.1603, 0.6527], ["Al", 0.9934, 0.0305, 0.8401], ["O", 0.926, 0.0305, 0.9019], ["Al", 0.2995, 0.7311, 0.6522], ["O", 0.3355, 0.4708, 0.5303], ["Al", 0.1843, 0.8979, 0.5768], ["O", 0.0606, 0.5889, 0.424], ["O", 0.0693, 0.3911, 0.5668], ["O", 0.4621, 0.524, 0.7153], ["O", 0.8089, 0.5815, 0.3855], ["O", 0.3078, 0.9731, 0.286], ["Al", 0.3094, 0.0072, 0.831], ["Al", 0.7464, 0.6917, 0.6456], ["Al", 0.914, 0.4833, 0.8116], ["O", 0.7945, 0.0129, 0.5751], ["O", 0.8404, 0.8874, 0.4933], ["O", 0.5381, 0.8579, 0.2463], ["O", 0.7866, 0.2722, 0.6756], ["Al", 0.603, 0.5035, 0.7418], ["O", 0.2387, 0.19, 0.3689], ["O", 0.5512, 0.7888, 0.5368], ["O", 0.0283, 0.4907, 0.644], ["Al", 0.2375, 0.6795, 0.4492], ["H", 0.1107, 0.7702, 0.1984], ["H", 0.0058, 0.42, 0.2265], ["H", 0.6113, 0.1116, 0.2331], ["H", 0.6349, 0.9098, 0.25], ["H", 0.4837, 0.0032, 0.8877], ["H", 0.9622, 0.1222, 0.9133], ["H", 0.5108, 0.1586, 0.8854], ["H", 0.7643, 0.3113, 0.8637]]}, "definitions": "The barrier for holes is the channel's valence edge less the insulator's, and that for electrons is the insulator's conduction edge less the channel's. By our own rule, the glass's valence edge passes over one filled level for every 20 anions, which in oxides usually puts it 0.2 to 0.7 eV under the highest, and with nitrogen can put it further. Its conduction edge passes over up to as many empty levels that are spread over fewer than ten atoms.", "run_times": ["r²SCAN and HSE06 on the channel in our DFT code, 2 runs (3 to 12 atoms): 10 to 58 s each on 16 vCPUs (AMD EPYC).", "melt, quench and vibrations of the glass with PET-MAD, 6 runs (130 atoms): 1,934 to 3,005 s each on 4 vCPUs (AMD EPYC).", "r²SCAN relaxation of the glass in our DFT code, 6 runs (130 atoms): 76 to 394 s each on 16 vCPUs (AMD EPYC, Intel Xeon).", "levels of the glass in our DFT code, once with HSE06 and twice with dielectric-dependent PBE0, 6 runs (130 atoms): 138 to 437 s each on 16 vCPUs (AMD EPYC, Intel Xeon).", "melt and quench of the film with PET-MAD, 16 runs (163 atoms): 1,079 to 4,240 s each on 4 vCPUs (AMD EPYC, Intel Xeon).", "relaxation of the sheet on the film with PET-MAD and D3, 16 runs (199 atoms): 405 to 854 s each on 4 vCPUs (AMD EPYC, Intel Xeon).", "r²SCAN+rVV10 relaxation of the stack in our DFT code, 16 runs (199 atoms): 70 to 123 s each on 16 vCPUs (AMD EPYC)."]}